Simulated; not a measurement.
{"formula": "YMgScSe4", "space_group": "Imma", "property": "surface energy and band edges", "of": {"face": "(1 1 0)", "terminations": ["half a plane of Mg, with Se at 1.31 Å beneath it as cut", "half a plane of Mg, with Se at 1.31 Å beneath it as cut"]}, "method": {"name": "r²SCAN+rVV10 on a slab, with HSE06 for the band edges that are marked so", "program": "dft", "known_error": "In our tests on ten faces, ionisation energies were on average 0.4 eV off in HSE06 and 0.8 in r²SCAN, and up to 1.1 and 1.7 too low (MgO), and seven faces' affinities 0.3 and 0.4 eV off on average, and up to 0.9 and 1.2; the surface energy is untested."}, "notes": ["The band edges are the crystal's own, and leave out the face's states in the gap, which either side may hold.", "The cut leaves half of one plane on each side, and a face that ends in a whole plane can have very different values.", "The cut breaks 3.1 Mg–Se (2.56 to 2.59 Å), 3.1 Sc–Se (2.73 Å) and 3.1 Y–Se (2.82 Å) bonds per nm², for the two new faces together.", "The slab's two sides end in the same planes, but their atoms may lie differently, so its energy and stress are their means, and any pair of numbers has one for each.", "The slab is bare and stoichiometric. A learned potential (PET-OMat) chose its cut and starting positions, from which r²SCAN+rVV10 relaxed it, with its middle held. A reconstruction may have been missed.", "The remaining notes are on the crystal's structure and ground state.", "The gap in r²SCAN+rVV10 is typically 20 to 30% too narrow, by our tests."], "caution": "Some of these results are doubtful; see the notes after them.", "values": {"mean_surface_energy_J_per_m2": 0.61, "ionisation_energy_eV": [5.74, 5.74], "electron_affinity_eV": [4.15, 4.15], "ionisation_energy_hse06_eV": [5.98, 5.98], "electron_affinity_hse06_eV": [3.91, 3.92], "filled_surface_states_above_valence_top_eV": 0.25, "mean_tensile_surface_stress_averaged_over_directions_N_per_m": 0.7, "outer_atoms_move_out_from_slab_middle_A": [{"Mg": -1.47}, {"Mg": -1.5}]}, "structure": {"cell": {"a": 7.972, "b": 8.092, "c": 11.37}, "sites": [["Y", "4a", 0, 0, 0], ["Mg", "4e", 0, 0.25, 0.6267], ["Sc", "4c", 0.25, 0.25, 0.25], ["Se", "8h", 0, 0.0191, 0.2497], ["Se", "8i", 0.2468, 0.25, 0.0117]], "relaxed_in": "r²SCAN+rVV10", "starting_structure": "a calculated one from the Alexandria database", "slab": {"atoms": 84, "thickness_A": 17.0, "surface_cell": {"a": 8.04, "b": 16.07, "gamma": 89.9}}}, "ground_state": {"method": "r²SCAN+rVV10", "program": "dft", "energy_above_hull_meV_per_atom": 13, "magnetic_order": "none"}, "notes_on_the_results": {"notes": ["Relaxing forms new Mg–Se bonds of 2.69 Å in place of severed ones.", "It moves Mg atoms by up to 2.3 Å, so the values are of a face that has rearranged, and may no longer end as it was cut."]}, "run_times": {"this_property": ["The learned potential PET-OMat, first guess at the structure, which DFT may not use (14 atoms): 8 s on 4 vCPUs (AMD EPYC).", "The learned potential PET-OMat, screening and relaxations of candidate slabs, 3 runs (at most 128 atoms): from 53 s (1 face) to 7.1 min (12 faces) on 16 vCPUs (AMD EPYC), summing to 9.0 min.", "r²SCAN+rVV10 single point, 18 runs: from 10 s (28 atoms, 30 k-points) to 5.4 min (84 atoms, 28 k-points, cell with vacuum) on 16 vCPUs (AMD EPYC), summing to 22 min.", "r²SCAN+rVV10 relaxation in a fixed cell, 6 runs (cell with vacuum): from 40 s (56 atoms, 2 k-points, 5 steps) to 2.3 min (84 atoms, 4 k-points, 7 steps) on 16 vCPUs (AMD EPYC), summing to 7.7 min.", "r²SCAN+rVV10 single point with band energies, 3 runs (84 atoms, 6 k-points, bands at 17 k-points, cell with vacuum): 2.0 to 4.2 min each on 16 vCPUs (AMD EPYC), summing to 9.8 min.", "r²SCAN+rVV10 single point with band energies (14 atoms, 3×3×3 k-mesh, bands at 1 k-point): 10 s on 4 vCPUs (AMD EPYC).", "HSE06 single point, 4 runs: from 18 s (14 atoms, 3×3×3 k-mesh) to 1.8 min (56 atoms, 2 k-points, cell with vacuum) on 16 vCPUs (AMD EPYC), summing to 5.1 min.", "Together these used 14 vCPU-hours.", "These runs were for 3 cuts of its faces together."]}}